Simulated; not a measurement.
{"formula": "K2NaTlF6", "space_group": "Fm-3m", "property": "dielectric response", "method": {"name": "r²SCAN perturbation theory, at 0 K", "program": "dft", "known_error": "In our tests against measurements, in r²SCAN, electronic permittivities of main-group and closed-shell compounds were typically 4% too high (65 crystals)."}, "notes": ["The indices and the reflectance, at normal incidence, hold well below the gap and above the vibrations, and the polarisability is by Clausius and Mossotti's relation.", "Tensors have x along a and y in the plane of a and b, and a Born tensor is that of the atom at its site's listed position, with a row for each direction of the field.", "The listed frequencies are harmonic, at Γ and transverse, with each degenerate set given once, and a negative one is imaginary. Stability away from Γ wasn't calculated.", "The values leave out spin–orbit coupling.", "The remaining notes are on the crystal's structure and ground state.", "A real form can lie above another if it is made at high pressure or temperature. DFT can also misrank two forms, as r²SCAN puts rutile above anatase, and hcp Co above bcc.", "The gap of a halide in r²SCAN is typically 25 to 35% too narrow, by our tests."], "caution": "Some of these results are doubtful; see the notes after them.", "values": {"static_permittivity": null, "electronic_permittivity": 2.1, "ionic_permittivity": null, "refractive_index": 1.45, "principal_refractive_indices": [1.45, 1.45, 1.45], "birefringence": 0.0, "reflectance_below_the_gap": 0.034, "electronic_polarisability_Å3_per_formula_unit": 10.5, "static_permittivity_tensor": null, "electronic_permittivity_tensor": [[2.1, 0, 0], [0, 2.1, 0], [0, 0, 2.1]], "born_charges_e": [{"site": "K", "mean": 1.17}, {"site": "Na", "mean": 1.16}, {"site": "Tl", "mean": 2.86}, {"site": "F", "mean": -1.06, "tensor": [[-1.45, 0, 0], [0, -0.86, 0], [0, 0, -0.86]]}], "infrared_active_frequencies_cm-1": [38, 140, 252, 456], "permittivity_that_each_adds": null, "other_optical_frequencies_cm-1": [-91, 49, 66, 185, 370, 511], "highest_polar_longitudinal_frequency_cm-1": 503}, "structure": {"cell": {"a": 8.694}, "sites": [["K", "8c", 0.25, 0.25, 0.25], ["Na", "4a", 0, 0, 0], ["Tl", "4b", 0.5, 0.5, 0.5], ["F", "24e", 0.2525, 0, 0]], "relaxed_in": "r²SCAN", "starting_structure": "a calculated one from the Materials Project"}, "ground_state": {"method": "r²SCAN", "program": "dft", "energy_above_hull_meV_per_atom": 21, "magnetic_order": "none"}, "notes_on_the_results": {"notes": ["The static permittivity is too unsure to count as a result. A vibration at Γ is imaginary, at 91i cm⁻¹, so in r²SCAN the crystal would distort, unless zero-point motion or heat holds it. The ions' response holds only at a minimum. Moving the atoms along the vibration at 91i cm⁻¹ would lower the space group to I4/m, R-3 or C2/m, or further, depending on how its components are combined. As calculated, the static permittivity would be 43.3.", "The lowest optical vibration's kinetic energy is 100% F, and the highest one's 100% F.", "The structure's symmetry forbids piezoelectricity.", "The remaining notes are on the crystal's structure and ground state.", "Another structure of this formula, one from Alexandria in space group P2_1/c, lies 21 meV per atom below the crystal."]}, "run_times": {"this_property": ["r²SCAN DFPT Γ-point phonons, permittivity and Born charges with their ground state (10 atoms, 4×4×4 k-mesh, further k-points of its own for the field's response): 38 s on 4 vCPUs (AMD EPYC)."]}}